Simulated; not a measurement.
{"formula": "IrPt6Zn", "space_group": "C2/m", "property": "relaxed structure and formation energy", "method": {"name": "r²SCAN", "program": "dft", "known_error": "On alloys and other crystals with few anions or none in our tests, it missed measured formation enthalpies by 0.05 eV per atom and volumes by 1.5% on average. Its competing phases and elements may have used any of our builds. Put on one zero, their energies agreed within 0.13 meV per atom in nine of ten, but about one magnetic run in fifty ended in another state."}, "notes": ["A learned potential took the relaxation's first steps, and DFT finished it. No distortion of lower symmetry was looked for, except any that an order of spins or orbitals brings, so the crystal may be unstable against one.", "The values with spin–orbit coupling rest on a further run, with no atom moved and the spins started along c. All the others leave it out.", "The hull is built from a list of measured and predicted phases of these elements, in the same method. Most of those were relaxed by a learned potential and then loosely by DFT, which in a few left the potential's cell as it was.", "In our tests the cohesive energies of 22 transition metals missed by 0.4 eV per atom on average, and a compound carries its elements' errors in proportion.", "The states at the Fermi level are averaged over about 0.1 eV.", "A label such as Pt1 counts that element's sites, in the structure's order.", "The formation energy is relative to fcc Ir, fcc Pt and hcp Zn.", "Our list of phases has no other structure of this formula, so none was compared."], "caution": "Some of these results are doubtful; see the notes after them.", "structure": {"cell": {"a": 8.754, "b": 3.918, "c": 7.8, "beta": 116.7}, "sites": [["Ir", "2a", 0, 0, 0], ["Pt", "4i", 0.2461, 0, 0.8717], ["Pt", "4i", 0.2496, 0, 0.3762], ["Pt", "4i", 0.499, 0, 0.7504], ["Zn", "2c", 0, 0, 0.5]], "relaxed_in": "r²SCAN", "before_relaxation": {"source": "a calculated one from the Alexandria database", "space_group": "C2/m", "cell": {"a": 8.844, "b": 3.958, "c": 7.845, "beta": 116.74}, "sites": [["Ir", "2a", 0, 0, 0], ["Pt", "4i", 0.2466, 0, 0.8723], ["Pt", "4i", 0.2497, 0, 0.3757], ["Pt", "4i", 0.4984, 0, 0.7506], ["Zn", "2c", 0, 0, 0.5]]}}, "values": {"formation_energy_eV_per_atom": -0.118, "energy_above_hull_meV_per_atom": 87, "cohesive_energy_eV_per_atom": 5.45, "band_gap_eV": 0.0, "states_at_fermi_level_per_eV_per_atom": 1.19, "unenhanced_sommerfeld_coefficient_mJ_per_K2_per_mol_of_atoms": 2.81, "density_g_per_cm3": 19.85, "volume_Å3_per_atom": 14.94, "magnetic_order": "ferromagnetic", "kind_of_order_is_decided_in_this_method": false, "net_moment_μB_per_formula_unit": 0.76, "formation_energy_with_spin_orbit_eV_per_atom": -0.112, "band_gap_with_spin_orbit_eV": 0.0, "states_at_fermi_level_with_spin_orbit_per_eV_per_atom": 1.14, "dimensions_of_bonding": 3, "is_polar": false, "nearest_neighbours_Å": {"Pt–Zn": 2.73, "Ir–Pt": 2.75, "Pt–Pt": 2.75}, "neighbours": {"Ir": "12 Pt (2 at 2.75, 6 at 2.76 and 4 at 2.79 Å) [cuboctahedron]", "Pt1": "1 Zn at 2.73 Å, 8 Pt at 2.75 to 2.79 Å and 3 Ir (1 at 2.75 and 2 at 2.79 Å) [cuboctahedron]", "Pt2": "8 Pt (3 at 2.75, 4 at 2.76 and 1 at 2.79 Å), 3 Zn (1 at 2.76 and 2 at 2.77 Å) and 1 Ir at 2.76 Å [cuboctahedron]", "Pt3": "8 Pt at 2.75 to 2.79 Å, 2 Ir at 2.76 Å and 2 Zn at 2.77 Å [cuboctahedron]", "Zn": "12 Pt (2 at 2.73, 2 at 2.76 and 8 at 2.77 Å) [cuboctahedron]"}, "shortest_distances_of_other_pairs_Å": {"Ir–Zn": 3.9, "Ir–Ir": 3.92, "Zn–Zn": 3.92}, "lowest_mixture_of_other_formulas": [{"formula": "Pt7Zn", "space_group": "Fm-3m", "share_of_atoms": 0.5, "formation_energy_eV_per_atom": -0.21, "structure_is_by_analogy": true}, {"formula": "Pt5Zn", "space_group": "Cmmm", "share_of_atoms": 0.375, "formation_energy_eV_per_atom": -0.267, "structure_is_from": "Alexandria"}, {"formula": "Ir", "share_of_atoms": 0.125}], "energy_above_that_mixture_meV_per_atom": 87}, "notes_on_the_results": {"notes": ["The magnetic order is undecided, since the lowest states are too close to rank with confidence. DFT often gives a metal weak moments that the real one lacks, so this one's may not be real.", "Spin–orbit coupling takes its largest spin moment from 0.31 to 0.12 μB."]}, "run_times": {"relaxation_and_ground_state": ["The learned potential PET-MAD, first guess at the structure, which DFT may not use (8 atoms): 13 s on 4 vCPUs (Intel Xeon).", "r²SCAN single point, 6 runs (8 atoms): from 10 s (100 k-points, spin-polarised) to 26 s (300 k-points, spin-polarised, light settings) on 4 vCPUs, summing to 2.0 min.", "r²SCAN single point, 5 runs (spin-polarised): from 15 s to 39 s (both of those: 16 atoms, 150 k-points, light settings) on 16 vCPUs (AMD EPYC), summing to 2.0 min.", "r²SCAN relaxation, 2 runs (spin-polarised): 26 s (8 atoms, 375 k-points, 5 steps) and 51 s (16 atoms, 405 k-points, 4 steps) on 16 vCPUs (AMD EPYC).", "r²SCAN single point (16 atoms, 144 k-points, spin-polarised, light settings): 61 s on 16 vCPUs (AMD EPYC).", "r²SCAN single point with band energies (8 atoms, 810 k-points, bands at 546 k-points, spin-polarised): 31 s on 16 vCPUs (AMD EPYC).", "r²SCAN single point with density of states (8 atoms, 192 k-points, 1,536-point k-mesh for the density of states, spin-polarised): 14 s on 16 vCPUs (AMD EPYC).", "r²SCAN+SOC single point with density of states (8 atoms, 192 k-points, 1,536-point k-mesh for the density of states): 73 s on 16 vCPUs (AMD EPYC).", "Together these used 1.8 vCPU-hours."]}}